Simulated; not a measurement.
{"title": "H(g) + Br* → HBr(g), at a surface Ge atom on Br-covered Ge(111)", "sort": "abstraction by a radical", "process": "epitaxy on Ge from the vapour, or its doping, pretreatment or contamination", "equation": "H(g) + Br* → HBr(g)", "surface": "Br-covered Ge(111): unreconstructed. Each dangling bond bears Br. The site is a surface Ge atom. In the equation, * marks a group on the surface.", "molecules": ["atomic hydrogen"], "series": [{"series": "abstraction by a radical, as the crystal changes (reaction: H(g) + Br* → HBr(g); face: (111); cover of the other sites: Br)", "what_changes": "the crystal", "here": "Ge, at a surface Ge atom"}, {"series": "abstraction by a radical, as the face changes (reaction: H(g) + Br* → HBr(g); crystal: Ge; cover of the other sites: Br; at a surface Ge atom)", "what_changes": "the face", "here": "(111)"}], "method": {"slab": "The slab has 8 atomic layers, and was built at the bulk's r²SCAN+rVV10 lattice constants. Its lowest two layers are held, as is the underside's ending of H. The top's reconstruction and cover were chosen, and weren't tested against others. For this record DFT relaxed all but the 27 held atoms of the slab's 90 (Ge₇₂H₉Br₉), in a periodic cell of 12.00 by 12.00 Å at 120° (1.25 nm²) that is 30 Å high.", "dft": "Plane-wave PAW DFT in our DFT code, with a cutoff of 510 eV (around which the plane waves fade out), a 2×2 mesh of k-points shifted from Γ by 0.5 and 0.5 of a step, Gaussian smearing of 0.02 eV and a dipole correction. Each gas is one molecule in a box, at the same cutoff. Structures were converged on r²SCAN+rVV10's own forces, to 0.03 eV/Å unless a doubt says otherwise, by our optimiser, in which a learned potential only chooses the next point. Each energy is then a single point with a search for lower electronic states, magnetic ones included. The values in HSE06-D3(BJ), rev-vdW-DF2 and RPBE are such single points on r²SCAN+rVV10's structures, and not those methods' own minima or saddles. RPBE has no dispersion term, so can put a state that dispersion binds, as it does a large adsorbed molecule, far too high.", "search": "Paths were searched with the potential PET-MAD (PET-MAD-S 1.6, learned from r²SCAN without spin), with D3(BJ) added. From 1 choice of reacting atoms it relaxed 97 poses with the bonds half made, tried to climb from 5 of them to saddles, and drove the bonds from 10 other starts, and found 10 paths, repeats included. One of the lowest paths was then tried in DFT. A lower path, or another reaction altogether, may exist. Any barrier between the gas and the path's start wasn't searched for in DFT.", "clusters": "A value “on a cluster” is the slab's in HSE06-D3(BJ), plus the named method's less HSE06-D3(BJ)'s on H10BrGe4, which is cut from each structure around the reacting atoms, with H on its 9 cut bonds. A gas is its own cluster. Those runs are our DFT code's, all-electron and scalar-relativistic, with the functionals in x2c-TZVPPall with added diffuse functions, and with no counterpoise correction. CCSD(T) is on restricted Hartree–Fock orbitals, with a frozen core and frozen natural orbitals, in x2c-TZVPPall, and MP2 adds the step to x2c-QZVPPall with diffuse functions, without extrapolating. Whatever the cluster leaves out, such as most of a molecule's binding by dispersion, stays the hybrid's. As a test of the cut, the change from r²SCAN+rVV10 to HSE06-D3(BJ) in the reaction energy differs by 0.05 eV between cluster and slab, or 7% of that value.", "zero_point_terms": "They are harmonic, from the vibrations of 6 atoms at and around the reacting bonds, with all the others held. Each is for r²SCAN+rVV10's own states, and needn't suit a method whose value is between others.", "warnings": "The optimiser's points go through the program's interface for dynamics, which can warn of a trajectory's energy whenever the search jumps to an unrelated structure. A real change of electronic state at a given structure shows against its single point, and is then listed as a doubt."}, "known_errors": ["This sort of step missed our check against measurements. Against 3 measured activation energies for an H atom to take hydrogen from silicon or diamond, with zero-point terms added and the lowest of our mechanisms for each, r²SCAN+rVV10 was off by 0.15 eV on average (131% of their mean size), and too low in each. Most of that error is diamond's, as silicon has almost no barrier.", "In 94 random steps of this kind, a second search with two to four times the tries found a path more than 0.1 eV lower, or one with no barrier, in 6, where barriers averaged 1.0 eV. Six slower ones hadn't ended, and neither search can find a mechanism that wasn't among its routes.", "On our structures, mostly of non-metals, VASP's single points repeated 133 of r²SCAN+rVV10's barriers to 0.008 eV on average (1% of their mean size), and 159 reaction energies to 0.012 eV (1%). A finer k-mesh moved such values by under 0.01 eV on average (under 1%), and by 0.17 eV at most.", "Energies are electronic ones, extrapolated to no smearing, with no zero-point, thermal or entropy terms and no spin–orbit coupling. They hold for this slab and coverage, and the slab's size wasn't varied for this case."], "reacting_bonds": {"site_and_mechanism": "the radical bonds to the Br atom", "bonds_to_form": ["H91–Br89"], "bonds_to_break": ["Ge5–Br89"]}, "outcome": "No barrier was found along this path. DFT followed it downhill to the reacted state. It starts 0.08 eV below the reactants apart, with the gas's nearest atom 2.9 Å from one of the surface's. That took a rough scan of the bonds' lengths out of a shallow minimum, which rose by no more than 0.01 eV. The path's largest rise is from the path's end to the products apart.", "values": [{"quantity": "barrier from the path's start to its end", "definition": "No saddle was found, in r²SCAN+rVV10. The other methods didn't test that.", "eV": {"r²SCAN+rVV10": 0.0}}, {"quantity": "largest rise", "definition": "Each method's own largest rise from one state to a later one, between the reactants and the products, among the states that it calculated. In r²SCAN+rVV10 it's from the path's end to the products apart.", "eV": {"r²SCAN+rVV10": 0.36, "CCSD(T) on a cluster": 0.36, "HSE06-D3(BJ)": 0.42, "rev-vdW-DF2": 0.36, "RPBE": 0.07, "ωB97M-V on a cluster": 0.38}, "agreement": "The slab's 3 methods with dispersion span 0.06 eV, or 17% of r²SCAN+rVV10's value.", "zero_point_term_to_add_eV": {"r²SCAN+rVV10": -0.03}}, {"quantity": "adsorption energy", "definition": "The energy of the path's start less that of the reactants apart. It's negative where the gas binds, before it reacts. Only places near the reacting sites were searched.", "eV": {"r²SCAN+rVV10": -0.08, "CCSD(T) on a cluster": -0.01, "HSE06-D3(BJ)": -0.02, "rev-vdW-DF2": -0.08, "RPBE": 0.07, "ωB97M-V on a cluster": 0.03}, "agreement": "The slab's 3 methods with dispersion agree on the sign, and span 0.06 eV. RPBE, without dispersion, has the opposite sign to r²SCAN+rVV10.", "zero_point_term_to_add_eV": {"r²SCAN+rVV10": 0.02}}, {"quantity": "reaction energy", "definition": "The energy of the products apart less that of the reactants apart. It's negative where the step releases energy. The surface after was relaxed from this path's end, and may not be in its lowest form.", "eV": {"r²SCAN+rVV10": -0.78, "CCSD(T) on a cluster": -0.72, "HSE06-D3(BJ)": -0.65, "rev-vdW-DF2": -0.99, "RPBE": -1.34, "ωB97M-V on a cluster": -0.74}, "agreement": "The slab's 3 methods with dispersion agree on the sign, and span 0.34 eV, or 44% of r²SCAN+rVV10's value. RPBE, without dispersion, has the same sign as r²SCAN+rVV10.", "zero_point_term_to_add_eV": {"r²SCAN+rVV10": 0.14}}, {"quantity": "reaction energy before anything leaves", "definition": "The energy of the path's end less that of the reactants apart.", "eV": {"r²SCAN+rVV10": -1.14, "CCSD(T) on a cluster": -1.08, "HSE06-D3(BJ)": -1.07, "rev-vdW-DF2": -1.35, "RPBE": -1.25, "ωB97M-V on a cluster": -1.12}, "agreement": "The slab's 3 methods with dispersion agree on the sign, and span 0.28 eV, or 25% of r²SCAN+rVV10's value. RPBE, without dispersion, has the same sign as r²SCAN+rVV10.", "zero_point_term_to_add_eV": {"r²SCAN+rVV10": 0.17}}, {"quantity": "desorption energy of what leaves", "definition": "The energy of the products apart less that of the path's end. It includes the surface's relaxation afterwards, and no barrier to it was searched for.", "eV": {"r²SCAN+rVV10": 0.36, "CCSD(T) on a cluster": 0.36, "HSE06-D3(BJ)": 0.42, "rev-vdW-DF2": 0.36, "RPBE": -0.09, "ωB97M-V on a cluster": 0.38}, "agreement": "The slab's 3 methods with dispersion agree on the sign, and span 0.06 eV, or 17% of r²SCAN+rVV10's value. RPBE, without dispersion, has the opposite sign to r²SCAN+rVV10.", "zero_point_term_to_add_eV": {"r²SCAN+rVV10": -0.03}}], "states": {"about": "All of these are r²SCAN+rVV10's, unless a key names another method. An atom's number is its place in the cell, and a bonded neighbour is any atom within about 1.3 times the sum of the covalent radii, which at a saddle can be a mere contact. Energies count from the surface before the step, with any arriving gas far away. Stiff vibrations are the harmonic ones above 1300 cm⁻¹, of the atoms around the reacting bonds alone. Bader's charges are left out where their basins were doubtful, and on a slab with covalent bonds between like atoms, where their signs can mislead. Löwdin's are on another scale, and are too positive by the electrons that their orbitals miss, as their mean shows. Atoms' moments are Hirshfeld's. A slab's gap and edges are those of the whole thin slab at its k-points, surface states and underside included, so they aren't the material's own. Those points omit Γ, so they can overstate even the slab's gap, and serve only to compare states. Where a molecule has no bound empty level, its LUMO is a state of its box. The dipole is the whole cell's, and is positive where its positive end is on top.", "in_order": [{"state": "the surface before the step", "is": "a minimum", "lengths_Å": {"Ge5–Br89": 2.31}, "bonded_neighbours_Å": {"Ge5": "Br89 2.31, Ge18 2.44, Ge14 2.44, Ge17 2.44", "Br89": "Ge5 2.31"}, "loewdin_charges_e": {"Ge5": 0.26, "Br89": -0.14, "mean of all atoms": 0.03}, "gap_eV": {"r²SCAN+rVV10": 1.13, "HSE06-D3(BJ)": 1.51}, "band_edges_from_the_vacuum_eV": {"r²SCAN+rVV10": {"highest_filled": -5.8, "lowest_empty": -4.67}, "HSE06-D3(BJ)": {"highest_filled": -6.02, "lowest_empty": -4.52}}, "dipole_e_Å": -0.88}, {"state": "the arriving gas", "is": "an atom of H", "bonded_neighbours_Å": {"H91": "none"}, "loewdin_charges_e": {"H91": 0.0, "mean of all atoms": 0.0}, "moments_muB": {"molecule": 1.0, "H91": 1.0}}, {"state": "the path's start", "is": "a minimum", "energy_eV": -0.08, "lengths_Å": {"H91–Br89": 2.87, "Ge5–Br89": 2.31}, "bonded_neighbours_Å": {"Ge5": "Br89 2.31, Ge14 2.44, Ge18 2.44, Ge17 2.44", "Br89": "Ge5 2.31", "H91": "none"}, "loewdin_charges_e": {"Ge5": 0.26, "Br89": -0.13, "H91": -0.01, "mean of all atoms": 0.03}, "moments_muB": {"cell": 1.0, "H91": 0.88}, "gap_eV": {"r²SCAN+rVV10": 1.13, "HSE06-D3(BJ)": 1.51}, "dipole_e_Å": -0.91}, {"state": "the path's end", "is": "a minimum", "energy_eV": -1.14, "lengths_Å": {"H91–Br89": 1.44, "Ge5–Br89": 3.25}, "stiff_vibrations_per_cm": [2401], "bonded_neighbours_Å": {"Ge5": "Ge14 2.44, Ge18 2.45, Ge17 2.45", "Br89": "H91 1.44", "H91": "Br89 1.44"}, "loewdin_charges_e": {"Ge5": 0.08, "Br89": -0.05, "H91": 0.19, "mean of all atoms": 0.03}, "moments_muB": {"cell": 1.0, "Ge5": 0.43, "Br89": 0.11}, "gap_eV": {"r²SCAN+rVV10": 0.63, "HSE06-D3(BJ)": 0.96}, "dipole_e_Å": -0.82}, {"state": "the surface after the step", "is": "a minimum", "bonded_neighbours_Å": {"Ge5": "Ge14 2.44, Ge18 2.44, Ge17 2.44"}, "loewdin_charges_e": {"Ge5": 0.1, "mean of all atoms": 0.03}, "moments_muB": {"cell": 1.0, "Ge5": 0.53}, "gap_eV": {"r²SCAN+rVV10": 0.46, "HSE06-D3(BJ)": 0.81}, "band_edges_from_the_vacuum_eV": {"r²SCAN+rVV10": {"highest_filled": -5.8, "lowest_empty": -5.34}, "HSE06-D3(BJ)": {"highest_filled": -6.01, "lowest_empty": -5.2}}, "dipole_e_Å": -0.87}, {"state": "the leaving gas", "is": "a molecule of HBr", "lengths_Å": {"H91–Br89": 1.42}, "stiff_vibrations_per_cm": [2636], "bonded_neighbours_Å": {"Br89": "H91 1.42", "H91": "Br89 1.42"}, "loewdin_charges_e": {"Br89": -0.14, "H91": 0.22, "mean of all atoms": 0.04}, "homo_lumo_gap_eV": {"r²SCAN+rVV10": 6.8, "HSE06-D3(BJ)": 7.32}}]}, "structures": {"about": "Positions in Å of the reacting groups and the atoms that hold them, with the vacuum along +z. The slab is periodic in its plane, so two bonded atoms may be printed a cell apart. The minima and saddles are r²SCAN+rVV10's.", "the path's start": "Ge5 2.01 5.77 18.11; Ge14 2.01 3.46 17.33; Ge17 0.01 6.92 17.33; Ge18 4.01 6.92 17.33; Br89 2.02 5.76 20.42; H91 4.01 5.86 22.50", "the path's end": "Ge5 2.00 5.76 18.26; Ge14 2.01 3.50 17.34; Ge17 0.05 6.90 17.34; Ge18 3.96 6.91 17.34; Br89 2.18 5.76 21.51; H91 3.58 5.75 21.19"}, "run_times": ["relaxations with the learned potential PET-MAD and D3(BJ) (90 atoms): 14 s on 8 vCPUs (AMD EPYC).", "search for the step's paths with the learned potential PET-MAD and D3(BJ) (91 atoms): 537 s on 16 vCPUs (AMD EPYC).", "r²SCAN+rVV10 relaxation in our DFT code, with the learned potential PET-MAD choosing the steps, 2 runs (89 to 90 atoms): 143 to 729 s each on 16 vCPUs (Intel Xeon, Intel Xeon 6975P-C).", "r²SCAN+rVV10 single point in our DFT code, with a search for lower electronic states, 4 runs (89 to 91 atoms): 166 to 1,103 s each on 16 vCPUs (AMD EPYC, Intel Xeon).", "r²SCAN+rVV10 relaxation of a molecule in our DFT code, with the learned potential PET-MAD choosing the steps, 2 runs (1 to 2 atoms): 25 to 35 s each on 8 vCPUs (AMD EPYC, Intel Xeon).", "r²SCAN+rVV10 single point of a molecule in our DFT code, with a search for lower electronic states, 2 runs (1 to 2 atoms): 26 to 34 s each on 8 vCPUs (AMD EPYC, Intel Xeon).", "r²SCAN+rVV10 search for saddles and their ends in our DFT code, with the learned potential PET-MAD choosing the steps (91 atoms): 3,021 s on 16 vCPUs (AMD EPYC).", "rev-vdW-DF2 single point of a molecule in our DFT code, with a search for lower electronic states, 2 runs (1 to 2 atoms): 10 to 16 s each on 8 vCPUs (AMD EPYC, Intel Xeon).", "RPBE single point of a molecule in our DFT code, with a search for lower electronic states, 2 runs (1 to 2 atoms): 7 to 8 s each on 8 vCPUs (AMD EPYC, Intel Xeon).", "HSE06-D3(BJ) single point of a molecule in our DFT code, with a search for lower electronic states, 2 runs (1 to 2 atoms): 8 to 18 s each on 8 vCPUs (AMD EPYC, Intel Xeon).", "rev-vdW-DF2 single point in our DFT code, with a search for lower electronic states (90 atoms): 177 s on 16 vCPUs (Intel Xeon).", "RPBE single point in our DFT code, with a search for lower electronic states (90 atoms): 251 s on 16 vCPUs (Intel Xeon 6975P-C).", "HSE06-D3(BJ) single point in our DFT code, with a search for lower electronic states (90 atoms): 1,565 s on 16 vCPUs (Intel Xeon).", "rev-vdW-DF2 single points on 3 structures in our DFT code, with a search for lower electronic states (91 atoms): 857 s on 16 vCPUs (Intel Xeon).", "RPBE single points on 3 structures in our DFT code, with a search for lower electronic states (91 atoms): 1,113 s on 16 vCPUs (Intel Xeon).", "HSE06-D3(BJ) single points on 3 structures in our DFT code, with a search for lower electronic states (91 atoms): 79 s on one H100.", "r²SCAN+rVV10 force constants by finite differences in our DFT code, 4 runs (89 to 91 atoms): 1,103 to 2,016 s each on 16 vCPUs (AMD EPYC, Intel Xeon).", "r²SCAN+rVV10 force constants by finite differences in our DFT code, 2 runs (1 to 2 atoms): 24 to 36 s each on 8 vCPUs (AMD EPYC, Intel Xeon).", "single points of a molecule or a capped cluster in HSE06-D3(BJ), ωB97M-V, r²SCAN+rVV10, in a triple-zeta basis, in our DFT code, 6 runs (1 to 15 atoms): 3 to 83 s each on 8 vCPUs (AMD EPYC, Intel Xeon).", "CCSD(T) of a molecule or a capped cluster in a triple-zeta basis, with MP2 in a quadruple-zeta one, in our DFT code, 4 runs (13 to 15 atoms): 83 to 370 s each on 16 vCPUs (AMD EPYC, Intel Xeon).", "CCSD(T) of a molecule or a capped cluster in a triple-zeta basis, with MP2 in a quadruple-zeta one, in our DFT code, 2 runs (1 to 2 atoms): 2 to 13 s each on 8 vCPUs (AMD EPYC, Intel Xeon)."]}